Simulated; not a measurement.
{"fragment": "SiH3I", "formula": "SiH3I", "face": "C49-TiSi₂(021)", "about": "Part of a network of reactions for the thermal atomic layer deposition of TiSi2 on itself. The slab was cut from the crystal at rev-vdW-DF2's lattice (a = 3.537, b = 13.585, c = 3.572 Å), and is 8.6 Å thick, with its lowest 56% of atoms held and Si outermost. In rev-vdW-DF2 it had the lowest surface energy, by only 0.1%, of 34 endings of 9 low-index faces that aren't polar, each in its smallest cell, at chemical potentials midway between those of the film's equilibria with its two neighbouring solids. In rev-vdW-DF2's tests of this slab with Cl, CO and an adatom, a finer k-mesh than the energies' moved an energy of adsorption by up to 0.010 eV (0.7%), a wider cell (where the site was the same) by 0.01 eV (0.8%), and more held layers by 0.04 eV (3.3%), where the percentages are of those energies' mean size. By rev-vdW-DF2's static energies this ending would take up more Si even at the film's Si-poor limit, so a lone fragment here binds to a face that would probably be partly covered. The solid TiSi2 of a cycle's reactions is the usual form, against which this one's static energy is -0.015 eV an atom in rev-vdW-DF2. The film is taken to be this form of the crystal, though it may grow in another, or be amorphous.", "method": "Plane-wave PAW DFT. rev-vdW-DF2 made the structures and vibrations, from starts that learned potentials proposed, and r²SCAN+rVV10, optB88-vdW and RPBE are single points on those structures. optB88-vdW is close kin to rev-vdW-DF2, so their agreement shows little, and RPBE has no dispersion, so it binds large fragments too weakly. A star marks what is adsorbed. Each fragment is alone in its cell on a clean face, where a film that grows is crowded and rough. Energies are electronic, with no zero-point energy unless they say so. The slab is Ti30Si60, with its lowest 50 atoms held, in a cell of 1.36 nm² by 27.5 Å, with a dipole correction. Its k-mesh is 2×2 shifted for structures and 3×3 for energies, which are extrapolated from a Gaussian smearing of 0.2 eV. Each energy had a search for lower electronic states. rev-vdW-DF2's also tested for a magnet, and the other methods have spin only where it found one. Free molecules and solids were relaxed in rev-vdW-DF2 too, in cells and meshes of their own, and each method has one cutoff for them and the slab. Atoms count as bonded within 1.22 times the sum of their covalent radii plus 0.1 Å, and hollows of different stacking aren't told apart. Wavenumbers are with the slab held still, so by the reduced mass the stretch of a bond to one of its atoms is too low, by up to about half where that atom is much the lighter.", "search": "The learned potential PET-MAD relaxed 40 starts, which were made by bringing the free molecule down onto the face, so a form that lies behind a barrier isn't among them. It then tried 16 changes to the lowest. Another learned potential relaxed 96 more starts. DFT relaxed 5 of the proposed structures.", "known_errors": ["Against 9 binding energies of H, O and small molecules on Ru, Rh and Ir, derived from measurements, the mean absolute error was 0.33 eV (29% of the mean size) in rev-vdW-DF2, 0.49 (43%) in r²SCAN+rVV10, 0.33 (29%) in optB88-vdW and 0.29 (25%) in RPBE. In rev-vdW-DF2, all of them were too strong. RPBE's error is mostly that of NH₃ and two alkanes, which it binds too weakly or not at all. In rev-vdW-DF2, 7 differences between them of over 0.2 eV (0.61 on average) were 25% off, and 100% had the right sign. So rev-vdW-DF2 missed our pass mark (0.2 eV and 25%, with differences under 50% off and 85% right in sign). Trends between faces are barely tested. No measured case had a halogen, a precursor or a large ligand, or was on Mo or a compound.", "A random 75 early fragments were searched again, about three times as hard and from another seed. In rev-vdW-DF2 that found a state over 0.1 eV lower (3% of a mean formation energy) in 6 of them, by at most 0.8 eV. The larger ones among them had had about 50 to 65 starts on PET-MAD, where later ones have 112."], "first_starts_that_became_something_else_on_PET-MAD": {"SiH3* + I*": 5}, "adsorption_energy_eV": {"reaction": "SiH3I(g) → SiH3I*", "rev-vdW-DF2": -0.4, "r²SCAN+rVV10": -0.37, "optB88-vdW": -0.38, "RPBE": 0.36, "range": "0.76 eV, 201% of their mean size (0.03 eV without RPBE)", "signs": "differ, but only by RPBE's"}, "formation_energy_eV": {"reaction": "SiH4(g) + HI(g) → SiH3I* + H2(g)", "rev-vdW-DF2": -1.05, "r²SCAN+rVV10": -1.06, "optB88-vdW": -1.05, "RPBE": -0.25, "range": "0.81 eV, 95% of their mean size (0.01 eV without RPBE)", "signs": "agree"}, "desorption": {"about": "Whole, by detailed balance with an ideal gas, assuming that every collision sticks with no barrier, on 15 sites a nm². It may react sooner. The adsorbate's atoms vibrate harmonically on a rigid slab, with imaginary modes and those under 50 cm⁻¹ raised to that, which understates the entropy of what is loosely bound.", "°C": [200, 300, 400], "rev-vdW-DF2_zero_point_change_on_adsorbing_eV": 0.01, "free_energy_of_adsorption_at_10_Pa_eV": {"rev-vdW-DF2": [0.82, 1.07, 1.31], "r²SCAN+rVV10": [0.85, 1.09, 1.33], "optB88-vdW": [0.84, 1.08, 1.32]}, "log10_rate_constant_per_s": {"rev-vdW-DF2": [12.6, 13.1, 13.5], "r²SCAN+rVV10": [12.8, 13.4, 13.7], "optB88-vdW": [12.7, 13.3, 13.6], "range": [0.2, 0.3, 0.2]}, "unbound_at_this_structure_or_too_weakly_bound_for_a_rate_in": ["RPBE"]}, "in_rev-vdW-DF2": {"bonded": "Si to 1 Ti; H to 1 Ti", "bonds_to_the_slab_Å": {"Si1–Ti(s)": [3.0], "H4–Ti(s)": [1.9]}, "own_bonds_Å": {"Si1–H2": 1.5, "Si1–H3": 1.49, "Si1–H4": 1.56, "Si1–I5": 2.48}, "bader_charge_e": -0.16, "bader_charges_e": {"Si1": 2.31, "H2": -0.63, "H3": -0.64, "H4": -0.68, "I5": -0.52}, "work_function_eV": {"clean": 4.95, "with_it": 4.96}, "d_band_centre_of_the_bonded_atoms_when_clean_eV": 1.01, "largest_move_of_a_slab_atom_Å": 0.14, "wavenumbers_cm-1": "17 19 36 99 127 308 438 536 604 704 858 1046 1734 2118 2149", "poses_and_their_eV_above_it_on_the_structures_mesh": [["Si to 1 Ti; H to 1 Ti", 0.0], ["no bond to the slab", 0.03]], "structure_Å": "Si1 0.00 0.00 1.93; H2 0.59 1.08 2.78; H3 -1.44 0.25 1.68; H4 1.15 -0.19 0.89; I5 0.24 -2.13 3.19; Ti(s) 0.79 0.03 -0.96"}, "doubts": ["Some of these results are doubtful; see the notes after them."], "notes_on_the_results": {"doubts": ["In DFT 1 of its 5 starts didn't stay whole, and the lowest of those became SiH3* + I*, so this minimum may be a high and short-lived one, whose energy is no guide to how strongly the face binds it."]}, "run_times": ["a search for a fragment's poses with the learned potential PET-MAD (95 atoms): 174 s on 16 vCPUs (AMD EPYC).", "relaxations with a learned potential, and not DFT (95 atoms): 10 s on one shared H100.", "rev-vdW-DF2 relaxation of a slab, 6 runs (90 to 95 atoms): 52 to 340 s each on 16 vCPUs (AMD EPYC, Intel Xeon).", "rev-vdW-DF2 single point on a slab, with a search for lower electronic states, 4 runs (90 to 95 atoms): 22 to 648 s each on 16 vCPUs (AMD EPYC, Intel Xeon).", "r²SCAN+rVV10 single point on a slab, with a search for lower electronic states, 2 runs (90 to 95 atoms): 124 to 525 s each on 16 vCPUs (AMD EPYC, Intel Xeon).", "optB88-vdW single point on a slab, with a search for lower electronic states, 2 runs (90 to 95 atoms): 68 to 72 s each on 16 vCPUs (AMD EPYC, Intel Xeon).", "RPBE single point on a slab, with a search for lower electronic states, 2 runs (90 to 95 atoms): 38 to 145 s each on 16 vCPUs (AMD EPYC, Intel Xeon).", "rev-vdW-DF2 force constants of an adsorbate by finite differences in the DFT code (95 atoms): 458 s on 16 vCPUs (AMD EPYC)."]}